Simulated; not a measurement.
{"formula": "NpTaO5", "space_group": "C2/c", "property": "relaxed structure and formation energy", "method": {"name": "r²SCAN", "program": "dft", "known_error": "On compounds of Pa to Cm in our tests, with or without rVV10, it missed over 50 measured formation enthalpies by 0.07 to 0.08 eV per atom and 147 volumes by 2.2% on average."}, "notes": ["A learned potential took the relaxation's first steps, and DFT finished it. No distortion of lower symmetry was looked for, except any that an order of spins or orbitals brings, so the crystal may be unstable against one.", "The values with spin–orbit coupling rest on a further run, with no atom moved and the spins started along c. All the others leave it out. With Pa to Cm we haven't tested the coupling's effect on the formation energy against measurement, and it can differ much between functionals and between programs.", "The hull is built from a list of measured and predicted phases of these elements, in the same method. Most of those were relaxed by a learned potential and then loosely by DFT, which in a few left the potential's cell as it was.", "In our tests the cohesive energies of 22 transition metals missed by 0.4 eV per atom on average, and a compound carries its elements' errors in proportion.", "In our tests the cohesive energies of Th to Cm missed by up to 1 eV per atom.", "A label such as O1 counts that element's sites, in the structure's order.", "The formation energy is relative to α-Np, bcc Ta and O₂ molecules.", "Our list of phases has no other structure of this formula, so none was compared.", "A partly filled 5f shell has several states in r²SCAN, and a calculation can end in one that is up to 0.1 eV per atom above the lowest, with another gap and another ranking of the magnetic orders.", "The moments on neptunium are the spins alone, without the orbital moment, which opposes the spin and is usually as large or larger. The real moments on neptunium, and their order, may be quite different, or they may vanish.", "Neptunium has no stable isotope, so this crystal is radioactive.", "Its gap is called direct or indirect in the zone of the magnetic cell, which is twice as large as the crystal's primitive cell and folds its bands. r²SCAN puts the filled 5f levels of neptunium too high and the empty ones too low, so the real gap may be much wider than r²SCAN's, as it was by 1.5 to 2 eV in our tests of three dioxides.", "With spin–orbit coupling a gap in r²SCAN is usually too narrow, so it needn't be nearer the real one than the gap without.", "r²SCAN can choose the wrong magnetic order, or give one to a crystal that really has none."], "caution": "Some of these results are doubtful; see the notes after them.", "values": {"formation_energy_eV_per_atom": -3.21, "energy_above_hull_meV_per_atom": 19, "cohesive_energy_eV_per_atom": 7.0, "band_gap_eV": 1.33, "gap_is_direct": false, "least_direct_gap_eV": 1.38, "density_g_per_cm3": 8.49, "volume_Å3_per_atom": 13.92, "magnetic_order": "antiferromagnetic", "kind_of_order_is_decided_in_this_method": true, "net_moment_μB_per_formula_unit": 0.0, "formation_energy_with_spin_orbit_eV_per_atom": -3.227, "band_gap_with_spin_orbit_eV": 1.21, "dimensions_of_bonding": 3, "is_polar": false, "nearest_neighbours_Å": {"Np–O": 1.95, "Ta–O": 1.95}, "neighbours": {"Np": "7 O (2 at 1.95 and 5 at 2.25 to 2.51 Å, the nearest two 176° apart) [distorted NpO₇ pentagonal bipyramid]", "Ta": "6 O (2 at 1.95, 2 at 1.96 and 2 at 2.02 Å) [TaO₆ octahedron, angles 85 to 95°]", "O1": "2 Ta at 1.96 Å (152° apart) and 1 Np at 2.51 Å", "O2": "1 Ta at 1.95 Å and 2 Np at 2.25 and 2.44 Å", "O3": "1 Np at 1.95 Å and 1 Ta at 2.02 Å"}, "shortest_distances_of_other_pairs_Å": {"Np–Ta": 3.54, "Ta–Ta": 3.8, "Np–Np": 3.84}, "lowest_mixture_of_other_formulas": [{"formula": "NpTa3O10", "space_group": "Fddd", "share_of_atoms": 0.667, "formation_energy_eV_per_atom": -3.186, "structure_is_by_analogy": true}, {"formula": "Np2O5", "space_group": "C2/c", "share_of_atoms": 0.333, "formation_energy_eV_per_atom": -3.315, "structure_is_from": "the Materials Project"}], "energy_above_that_mixture_meV_per_atom": 19}, "structure": {"cell": {"a": 8.781, "b": 6.474, "c": 7.608, "beta": 115.69}, "sites": [["Np", "4e", 0, 0.4611, 0.25], ["Ta", "4a", 0, 0, 0], ["O", "4e", 0, 0.0734, 0.25], ["O", "8f", 0.0119, 0.2968, 0.9676], ["O", "8f", 0.2461, 0.4719, 0.3689]], "relaxed_in": "r²SCAN", "before_relaxation": {"source": "a calculated one from the Alexandria database", "space_group": "C2/c", "cell": {"a": 8.844, "b": 6.518, "c": 7.631, "beta": 115.52}, "sites": [["Np", "4e", 0, 0.4636, 0.25], ["Ta", "4a", 0, 0, 0], ["O", "4e", 0, 0.0747, 0.25], ["O", "8f", 0.0106, 0.2987, 0.9657], ["O", "8f", 0.2466, 0.4742, 0.3698]]}}, "notes_on_the_results": {"notes": ["Through its 7 O, Np shares edges with 2 Np and 2 Ta, and corners with 4 Ta. Through its 6 O, Ta shares edges with 2 Np, and corners with 4 Np and 2 Ta (Ta–O–Ta 152°).", "In its magnetic order, a distortion shifts atoms by up to 0.03 Å, which is averaged out in the structure that is given."]}, "run_times": {"relaxation_and_ground_state": ["The learned potential PET-OMat, first guess at the structure, which DFT may not use (14 atoms): 7 s on 4 vCPUs (AMD EPYC).", "r²SCAN single point, 2 runs (14 atoms): 20 s (128 k-points, light settings) and 23 s (63 k-points, spin-polarised) on 4 vCPUs.", "r²SCAN single point, 31 runs (spin-polarised): from 13 s (14 atoms, 128 k-points, light settings) to 3.8 min (56 atoms, 32 k-points, light settings) on 16 vCPUs, summing to 39 min.", "r²SCAN relaxation, 2 runs (spin-polarised): 78 s (14 atoms, 128 k-points, 8 steps) and 88 s (28 atoms, 30 k-points, 9 steps) on 16 vCPUs.", "r²SCAN single point with band energies, 3 runs (28 atoms, spin-polarised): from 62 s (18 k-points, bands at 13 k-points) to 2.7 min (120 k-points, bands at 37 k-points) on 16 vCPUs, summing to 4.8 min.", "r²SCAN+SOC single point with band energies, 2 runs (28 atoms, 18 k-points): 9.0 min (bands at 13 k-points) and 82 min (with a search for the band edges over many further k-points) on 16 vCPUs (Intel Xeon).", "Together these used 37 vCPU-hours."]}}